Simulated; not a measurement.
{"formula": "Sc4GaS3", "space_group": "I4/mmm", "property": "plasma frequency and Fermi velocity", "method": {"name": "r²SCAN", "program": "The DFT code and BoltzTraP2 26.3.1", "known_error": "In our tests on 28 metals, its plasma frequencies missed the measured ones by 13% in the median and were mostly too high, most of all in the magnets Fe and FeSn, at 1.7 and 2.6 times the measured."}, "notes": ["BoltzTraP2 interpolated the bands from 153 irreducible k-points. The sums over the Fermi surface are at 300 K, without spin–orbit coupling. The plasma frequency is Drude's, unscreened. All electrons are taken to have one mean free path λ, which isn't calculated. Correlations that make electrons heavier are left out."], "structure": {"cell": {"a": 5.292, "c": 10.594}, "sites": [["Sc", "4c", 0, 0.5, 0], ["Sc", "4e", 0, 0, 0.2504], ["Ga", "2a", 0, 0, 0], ["S", "2b", 0, 0, 0.5], ["S", "4d", 0, 0.5, 0.25]], "relaxed_in": "r²SCAN", "starting_structure": "a calculated one from the Alexandria database"}, "values": {"plasma_frequency_eV": 3.37, "rms_fermi_velocity_1e5_m_per_s": 5.79, "resistivity_times_mean_free_path_1e-16_ohm_m2": 26.0, "lowest_plasma_frequency_eV": 3.19, "highest_plasma_frequency_eV": 3.46, "resistivity_times_mean_free_path_along_best_axis_1e-16_ohm_m2": 25.0, "resistivity_times_mean_free_path_along_worst_axis_1e-16_ohm_m2": 28.3}, "ground_state": {"method": "r²SCAN", "program": "dft", "energy_above_hull_meV_per_atom": 23, "magnetic_order": "none"}, "notes_on_the_results": {"notes": ["The plasma frequency is 3.46 eV in the ab plane and 3.19 along c, with a root mean square of 3.37. On their own k-mesh, these sums have 0.24 states per eV and atom at the Fermi level.", "The resistivity times λ is 25.0 × 10⁻¹⁶ Ω m² in the ab plane and 28.3 along c, with a harmonic mean of 26.0."]}, "run_times": {"this_property": ["r²SCAN single point with band energies, 2 runs (8 atoms, 288 k-points): 14 s (bands at 66 k-points) and 18 s (bands at 153 k-points) on 4 vCPUs (AMD EPYC).", "r²SCAN single point with band energies (8 atoms, 288 k-points, bands at 320 k-points): 8 s on 16 vCPUs (AMD EPYC).", "BoltzTraP2, band interpolation and Boltzmann transport, 2 runs (8 atoms, 6 bands): 6 s (66 irreducible k-points) and 6 s (153 irreducible k-points) on 4 vCPUs (AMD EPYC).", "Together these used 5.1 vCPU-minutes."]}}